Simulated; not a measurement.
{"formula": "Ba6Zn2P", "space_group": "P2_1/c", "property": "magnetic ground state among collinear orders", "method": {"name": "r²SCAN", "program": "dft", "known_error": "On metals with no moment on V to Ni or in an f shell in our tests, it told rightly whether a magnet has a net moment or is an antiferromagnet in 4 of 7, gave moments to 7 of 18 that have no magnetic order, and made weak magnets' moments several times too large. Its competing phases and elements may have used any of our builds. Put on one zero, their energies agreed within 0.13 meV per atom in nine of ten, but about one magnetic run in fifty ended in another state."}, "notes": ["The moments are spins alone, and a site's is that within a sphere whose radius is about 0.4 of its atom's shortest bond.", "A label such as Ba1 counts that element's sites, in the structure's order."], "caution": "Some of these results are doubtful; see the notes after them.", "values": {"magnetic_order": "ferrimagnetic", "kind_of_order_is_decided_in_this_method": true, "net_moment_μB_per_formula_unit": 0.74, "magnetisation_T": 0.02, "site_moments_μB": {"Ba1": [0.03, 0.01], "Ba2": [0.03, 0.0], "Zn": [0.17, -0.17]}, "spin_polarisation_at_fermi_level_percent": -1, "list_of_orders": [{"order": "parallel spins on Zn with the smaller Zn opposed (0.2 μB on only half of the Zn)", "energy_meV_per_magnetic_atom": -2.9}, {"order": "parallel spins (no moment on Zn)", "energy_meV_per_magnetic_atom": 0}, {"order": "parallel spins (0.1 μB on Zn)", "energy_meV_per_magnetic_atom": 11.4}, {"order": "parallel spins on Zn with the smaller Zn opposed (0.3 μB on only half of the Zn)", "energy_meV_per_magnetic_atom": 21}, {"order": "the ground state's order (spins opposed in none of the Zn–Zn pairs at 5.46 Å and all at 6.29 Å)", "energy_meV_per_magnetic_atom": 47}]}, "structure": {"cell": {"a": 7.983, "b": 8.819, "c": 14.319, "beta": 122.48}, "sites": [["Ba", "4e", 0.1064, 0.0437, 0.2422], ["Ba", "4e", 0.2406, 0.6943, 0.0675], ["Ba", "4e", 0.381, 0.1853, 0.0669], ["Zn", "4e", 0.3031, 0.0966, 0.7544], ["P", "2a", 0, 0, 0]], "relaxed_in": "r²SCAN", "starting_structure": "a calculated one from the Alexandria database"}, "ground_state": {"method": "r²SCAN", "program": "dft", "energy_above_hull_meV_per_atom": 59}, "notes_on_the_results": {"notes": ["By their coarse meshes of k-points, the list's energies can be several meV off.", "The polarisation is averaged over about 0.1 eV, and is negative since it favours the minority spin.", "Spins are parallel out to 5.46 Å, and opposed in all of the Zn–Zn pairs at 6.21 Å and in all at 6.44 Å. Only some starts reach its moments, and DFT often gives such a metal moments that the real one lacks, so this one's may not be real.", "This is the lowest state found from ten collinear starts. The list's distances and energies, per Zn, are from rougher runs with fewer k-points, on the structure relaxed from parallel spins. With the two compared states relaxed and with the full k-points, this state lies 5.8 meV per Zn below the state that is the list's zero. The list leaves out the state without moments, which lies at +111.", "In its magnetic order, a distortion shifts atoms by up to 0.02 Å, which is averaged out in the structure that is given."]}}